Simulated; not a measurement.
{"step": "Ru(dmpd)* → Ru(CH3C(CH2)CHC(CH2)CH2)* + H*", "abbreviations": {"dmpd": "2,4-dimethylpentadienyl, C7H11"}, "face": "Ru(10-15)", "about": "Part of a network of reactions for the thermal atomic layer deposition of Ru on itself. The slab was cut from the crystal at rev-vdW-DF2's lattice (a = 2.711, c = 4.276 Å), and is 7.2 Å thick, with its lowest 50% of atoms held. It has narrow (0001) terraces, between steps of both close-packed sorts. In rev-vdW-DF2's tests of this slab with Cl, CO and an adatom, a finer k-mesh than the energies' moved an energy of adsorption by up to 0.01 eV (0.6%), a wider cell (where the site was the same) by 0.01 eV (0.6%), and more held layers by 0.13 eV (7.0%), where the percentages are of those energies' mean size.", "method": "Plane-wave PAW DFT in our DFT code. rev-vdW-DF2 made the structures and vibrations, from starts that learned potentials proposed, and r²SCAN+rVV10, optB88-vdW and RPBE are single points on those structures. optB88-vdW is close kin to rev-vdW-DF2, so their agreement shows little, and RPBE has no dispersion, so it binds large fragments too weakly. A star marks what is adsorbed. Each fragment is alone in its cell on a clean face, where a film that grows is crowded and rough. Energies are electronic, with no zero-point energy unless they say so. The slab is Ru80, with its lowest 40 atoms held, in a cell of 1.35 nm² by 25 Å, with a dipole correction. Its k-mesh is 2×2 shifted for structures and 3×3 for energies, which are extrapolated from a Gaussian smearing of 0.2 eV. Each energy had a search for lower electronic states. rev-vdW-DF2's also tested for a magnet, and the other methods have spin only where it found one. Wavenumbers are with the slab held still, so by the reduced mass the stretch of a bond to one of its atoms is too low, by up to about half where that atom is much the lighter. Reactants and products are each at their lowest found, and apart, from runs that aren't among those timed here. Atoms count as bonded within 1.22 times the sum of their covalent radii plus 0.1 Å, and hollows of different stacking aren't told apart.", "search": "The learned potential PET-MAD began 18 scans and 40 guesses with the bonds half made, and refined the lowest, which it also tried at 24 other places. Another learned potential climbed from 32 copies of the lowest tops. DFT tried 3 of the lowest paths, and a lower one may exist. Moves between sites and conformers are taken to be faster than the step. One calculator jumped between all these structures, which is the likely cause of any warning on its trajectory's energy.", "known_errors": ["Against 15 barriers of small molecules on Ru, Rh, Ir and NiAl, derived from measurements (three are those of functionals that match molecular beams, one of them RPBE), the mean absolute error was 0.41 eV (46% of the mean size) in rev-vdW-DF2, 0.50 (55%) in r²SCAN+rVV10, 0.35 (39%) in optB88-vdW and 0.16 (18%) in RPBE. On average rev-vdW-DF2 put the 7 from the gas 0.56 eV (77%) too low, the 5 splittings on the surface 0.29 eV (31%) too low and the 3 recombinations 0.28 eV (22%) too high. In rev-vdW-DF2, 29 differences between them of over 0.2 eV (0.87 on average) were 58% off, and 86% had the right sign. So rev-vdW-DF2 missed our pass mark (0.2 eV and 25%, with differences under 50% off and 85% right in sign). RPBE met it. Trends between faces are barely tested. No measured case had a halogen, a precursor or a large ligand, or was on Mo or a silicide.", "In all 26 whole reactions that were checked against tabulated enthalpies (of metal halides, carbonyls and RuO₄), all four methods put the way from the gaseous precursor to the film too far uphill, by a mean 1.6 to 1.9 eV a molecule (47% to 57% of the mean size). Their spread doesn't show this error, and how it's shared among the steps is unknown.", "A random 162 steps were searched again on PET-MAD alone, about three times as hard and from another seed. In rev-vdW-DF2 its top was over 0.1 eV lower (about 14% of a typical barrier) in 24, and that much higher in 11. Only 10 of the lower ones were converged saddles that lead to the products, and those were at most 0.5 eV lower.", "As a test of the program alone, VASP made r²SCAN+rVV10 single points on the same structures for 1099 steps of smaller fragments without spin. Its barriers differed from our DFT code's by a mean 0.004 eV (0.6% of their mean size), and by at most 0.03."], "outcome": "The top is a saddle that was converged on DFT's forces, with a negative curvature along its mode. DFT relaxations from its two sides gave the structures before and after it. Those could stop at 0.05 eV/Å, so either may be a shelf and no true minimum.", "top_above_the_reactants_eV": {"rev-vdW-DF2": 0.59, "r²SCAN+rVV10": 0.56, "optB88-vdW": 0.69, "RPBE": 0.79, "range": "0.23 eV, 35% of their mean size (0.13 eV without RPBE)"}, "reaction_energy_eV": {"rev-vdW-DF2": -0.19, "r²SCAN+rVV10": -0.27, "optB88-vdW": -0.13, "RPBE": -0.12, "range": "0.15 eV, 85% of their mean size (0.14 eV without RPBE)", "signs": "agree"}, "rates": {"about": "By transition-state theory, at kT/h over the highest in free energy of the top and the two sides, with no tunnelling, diffusion or count of equivalent paths. Where two fragments meet, a constant is per site, and is to be multiplied by both coverages. The adsorbate's atoms vibrate harmonically on a rigid slab, with imaginary modes and those under 50 cm⁻¹ raised to that, which understates the entropy of what is loosely bound.", "°C": [200, 300, 400], "forward": {"rev-vdW-DF2_zero_point_change_to_the_top_eV": -0.14, "rev-vdW-DF2_prefactor_over_the_top_at_300_°C_per_s": "2.7e+12", "log10_rate_constant_per_s": {"rev-vdW-DF2": [7.6, 8.5, 9.1], "r²SCAN+rVV10": [7.9, 8.8, 9.3], "optB88-vdW": [6.6, 7.6, 8.4], "RPBE": [5.5, 6.7, 7.6], "range": [2.4, 2.1, 1.7], "range_without_RPBE": [1.3, 1.2, 0.9]}}, "backward": {"rev-vdW-DF2_zero_point_change_to_the_top_eV": -0.01, "rev-vdW-DF2_prefactor_over_the_top_at_300_°C_per_s": "4.5e+12", "log10_rate_constant_per_s": {"rev-vdW-DF2": [4.4, 5.8, 6.9], "r²SCAN+rVV10": [3.9, 5.4, 6.5], "optB88-vdW": [4.0, 5.5, 6.6], "RPBE": [3.1, 4.8, 5.9], "range": [1.3, 1.0, 1.0], "range_without_RPBE": [0.5, 0.4, 0.4]}}}, "in_rev-vdW-DF2": {"apart": {"Ru(dmpd)*": "Ru to 5 Ru; C to 1 Ru (×3); C to 2 Ru", "Ru(CH3C(CH2)CHC(CH2)CH2)*": "Ru to 5 Ru; C to 1 Ru (×4)", "H*": "H to 2 Ru"}, "along_the_path": {"before": {"eV_against_the_top_on_the_structures_mesh": -0.51, "parting_C16–H19_Å": 1.1, "bonded": "Ru to 5 Ru; C to 1 Ru (×4)"}, "top": {"eV_against_the_top_on_the_structures_mesh": 0.0, "parting_C16–H19_Å": 1.44, "bonded": "Ru to 5 Ru; C to 1 Ru (×5); H to 1 Ru"}, "after": {"eV_against_the_top_on_the_structures_mesh": -0.35, "parting_C16–H19_Å": 2.4, "bonded": "Ru to 5 Ru; C to 1 Ru (×4); C to 2 Ru; H to 2 Ru"}}, "at_the_top": {"bonds_to_the_slab_Å": {"Ru1–Ru(s)": [2.47, 2.52, 2.53, 2.69, 2.72], "C5–Ru(s)": [2.46], "C10–Ru(s)": [2.23], "C12–Ru(s)": [2.19], "C13–Ru(s)": [2.22], "C16–Ru(s)": [2.3], "H19–Ru(s)": [1.8]}, "own_bonds_Å": {"Ru1–C2": 2.11, "C2–C5": 1.45, "C5–C6": 1.51, "C5–C10": 1.43, "C10–C12": 1.47, "C12–C13": 1.44, "C12–C16": 1.47}, "bader_charge_e": -0.32, "bader_charges_e": {"Ru1": 0.12, "C2": -0.19, "C5": -0.06, "C6": 0.0, "C10": -0.11, "C12": -0.07, "C13": -0.14, "C16": -0.1}, "work_function_eV": {"clean": 4.87, "with_it": 4.11}, "d_band_centre_of_the_bonded_atoms_when_clean_eV": -1.43, "largest_move_of_a_slab_atom_Å": 0.15, "wavenumbers_cm-1": "717i 69 85 102 127 149 171 184 222 260 306 317 339 356 394 414 446 453 517 543 626 648 708 780 833 872 876 885 904 962 966 985 1030 1057 1076 1168 1272 1312 1332 1351 1369 1401 1413 1431 1442 1455 1461 2643 2919 2957 3007 3012 3026 3027 3032 3094 3097", "structure_Å": "Ru1 0.00 0.00 0.54; C2 0.62 0.43 2.51; H3 -0.05 1.23 2.84; H4 0.48 -0.49 3.10; C5 2.01 0.78 2.26; C6 3.00 -0.33 2.53; H7 2.74 -1.30 2.01; H8 2.97 -0.61 3.60; H9 4.03 -0.07 2.26; C10 2.58 2.07 2.03; H11 3.66 2.11 2.16; C12 1.98 3.41 2.01; C13 2.85 4.55 1.97; H14 3.93 4.39 2.05; H15 2.49 5.49 2.39; C16 0.57 3.76 1.81; H17 0.24 4.68 2.30; H18 -0.17 2.95 1.85; H19 0.16 4.06 0.46; Ru(s) 0.19 -1.47 -1.51; Ru(s) -0.10 1.36 -1.52; Ru(s) -2.19 -0.29 -0.67; Ru(s) 2.37 -1.17 -0.12; Ru(s) 2.14 1.51 -0.08; Ru(s) 1.89 4.26 -0.01"}}, "run_times": ["a search for a fragment's poses with the learned potential PET-MAD (99 atoms): 1,167 s on 16 vCPUs (Intel Xeon).", "a search for a step's saddles with the learned potential PET-MAD (99 atoms): 1,653 s on 16 vCPUs (Intel Xeon).", "rev-vdW-DF2 search for a saddle and its ends in our DFT code, with the learned potential PET-MAD choosing the steps, 2 runs (99 atoms): 992 to 1,859 s each on 16 vCPUs (Intel Xeon).", "rev-vdW-DF2 relaxation of a slab in our DFT code (80 atoms): 45 s on 16 vCPUs (AMD EPYC).", "rev-vdW-DF2 single point on a slab in our DFT code, with a search for lower electronic states, 3 runs (80 to 99 atoms): 31 to 675 s each on 16 vCPUs (AMD EPYC).", "r²SCAN+rVV10 single point on a slab in our DFT code, with a search for lower electronic states, 2 runs (80 to 99 atoms): 170 to 272 s each on 16 vCPUs (AMD EPYC).", "optB88-vdW single point on a slab in our DFT code, with a search for lower electronic states, 2 runs (80 to 99 atoms): 45 to 73 s each on 16 vCPUs (AMD EPYC).", "RPBE single point on a slab in our DFT code, with a search for lower electronic states, 2 runs (80 to 99 atoms): 39 to 71 s each on 16 vCPUs (AMD EPYC).", "searches for saddles and their ends with a learned potential, and not DFT (99 atoms): 31 s on one shared H100.", "rev-vdW-DF2 force constants of an adsorbate by finite differences in our DFT code, 4 runs (99 atoms): 576 to 962 s each on 16 vCPUs (AMD EPYC, Intel Xeon)."]}